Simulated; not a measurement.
{"material": "amorphous Si₈₅Y₁₅ oxide", "nominal_atomic_percent": {"O": 65.81, "Si": 29.06, "Y": 5.13}, "how_its_cells_were_made": "The learned potential PET-MAD-S 1.6 cooled 6 melts of about 100 atoms (starting temperature 4100 to 4500 K) at 91 to 99 K/ps, with its pressure corrected to DFT's, to 45% of their starting temperature, and then to 300 K in a few ps. VASP, in r²SCAN+rVV10 without spin, then relaxed each glass's atoms and volume at 0 K. Springs kept the hot anions from pairing. So fast a quench leaves more disorder than a real glass has, and the composition may really crystallise or unmix.", "cells": 6, "density": {"method": "The volume that VASP's r²SCAN+rVV10 gave after the learned potential's quench.", "known_error": "It was 4% from the measured density (root mean square) in 45 oxide glasses and dense films.", "g_per_cm3": 2.72}, "thermal_conductivity": {"method": "Calculated by the harmonic theory of Allen and Feldman, in r²SCAN+rVV10 without spin, by our plane-wave PAW DFT code. That relaxed each cell's atoms again at its volume, to 0.003 eV/Å, and found its force constants by perturbation theory, at 500 eV and Γ. They were interpolated to 4×4×4 wavevectors, with the long-ranged forces of the Born charges. A mode's diffusivity sums its couplings to the others by the heat flux, and we gave that sum's delta function a Gaussian's standard deviation of 1.4 to 1.5 meV, which is four spacings of the lower half of the modes. The modes have Bose–Einstein statistics, and the structure is frozen at every temperature. Anharmonicity, the long free paths of sound waves, any electrons' heat and a film's interfaces are left out.", "known_error": "It usually reads low, and it failed its check on films. For about 55 bulk oxide glasses at room temperature, it gave a median 0.8 of the measured value, and 0.65 to 1.1 for eight in ten. About a quarter of those were measured as diffusivities, which we multiplied by our own heat capacities. For 19 oxide and nitride films the median was 0.8 too, but that range was 0.5 to 1.6, and it predicted the changes between one laboratory's films no better than assuming none. In–Zn and In–Ga–Zn oxides read 0.45 to 0.75, and no oxide of Hf or Zr could be checked. Other temperatures are nearly unchecked, and the cold values can be much lower still, as Si₃N₄'s was at 100 K.", "numerical_tests": "In tests on three to fourteen oxide cells each, other k-points, a higher cutoff or HSE06 moved the value at 300 K by under 2%. Twice the atoms moved Al₂O₃'s by 2%, and SiO₂'s by −1 ± 8%. VASP's force constants, with our own sum, agreed within 3% in two cells.", "cautions": ["Some of these results are doubtful; see the notes after them."], "at_300_k_w_per_m_k": 0.839, "its_standard_error_over_the_cells": 0.03, "by_cell_at_300_k_w_per_m_k": {"1": 0.837, "2": 0.819, "3": 0.789, "4": 0.783, "5": 0.852, "6": 0.955}, "thermal_diffusivity_at_300_k_mm2_per_s": 0.466, "by_temperature_w_per_m_k": {"100 K": 0.429, "150 K": 0.588, "200 K": 0.698, "250 K": 0.778, "300 K": 0.839, "400 K": 0.923, "500 K": 0.977, "600 K": 1.01}, "notes_on_the_results": {"cautions": ["In cells 2 and 5, some interpolated modes away from Γ are imaginary, and are left out."]}}, "minimum_thermal_conductivity": {"method": "Cahill and Pohl's formula, for comparison, with the speeds of sound from Voigt's averages of VASP's r²SCAN+rVV10 elastic constants. For those a learned potential proposed how the ions follow a strain.", "known_error": "For about 75 oxides and nitrides, the value at 300 K was a median 1.0 times the measured one, and 0.7 to 1.6 for eight in ten. Such cells' Young's moduli average about a fifth under the measured ones, so the speeds are probably a tenth low.", "longitudinal_and_transverse_speeds_km_per_s": [5.73, 3.41], "at_300_k_w_per_m_k": 1.0, "at_high_temperature_w_per_m_k": 1.2}, "thermodynamics": {"method": "Our harmonic sums over the same r²SCAN+rVV10 modes of our DFT code, at constant volume.", "known_error": "They weren't checked against measurements. They leave out anharmonicity, expansion, the glass transition and the configurational entropy.", "heat_capacity_j_per_g_k": {"100 K": 0.245, "150 K": 0.38, "200 K": 0.492, "250 K": 0.585, "300 K": 0.662, "400 K": 0.778, "500 K": 0.857, "600 K": 0.911}, "vibrational_entropy_at_300_k_j_per_k_and_mole_of_atoms": 15.0, "zero_point_energy_mev_per_atom": 99.0}, "vibrations": {"method": "Our sums over the same harmonic r²SCAN+rVV10 modes and Allen–Feldman diffusivities of our DFT code, with the cells pooled. A participation ratio is 1 where all atoms share a mode's energy equally.", "known_error": "They weren't checked against measurements. In four cells of various glasses, VASP's wavenumbers agreed within about 5 cm⁻¹ (root mean square). So small a cell describes the lowest band poorly, and overstates a localised mode's participation ratio.", "columns": ["per cent of the modes", "their mean diffusivity in mm²/s", "per cent of the conductivity at 300 K", "their mean participation ratio at Γ", "per cent of the infrared intensity at Γ, by the Born charges of every cell"], "by_wavenumber_per_cm": {"0 to 100": [6.4, 0.855, 19.1, 0.36, 0.3], "100 to 200": [13.1, 0.668, 29.2, 0.42, 1.2], "200 to 300": [12.4, 0.495, 19.0, 0.46, 2.1], "300 to 400": [12.7, 0.377, 13.3, 0.47, 5.2], "400 to 500": [12.3, 0.317, 9.4, 0.44, 11.0], "500 to 600": [6.5, 0.23, 3.1, 0.34, 4.1], "600 to 700": [4.5, 0.265, 2.0, 0.34, 3.2], "700 to 800": [6.1, 0.267, 2.1, 0.27, 3.9], "800 to 900": [5.5, 0.133, 0.8, 0.18, 7.7], "900 to 1000": [3.9, 0.091, 0.3, 0.1, 14.0], "1000 to 1100": [8.6, 0.192, 1.0, 0.21, 31.6], "1100 to 1200": [6.2, 0.277, 0.7, 0.19, 13.1], "1200 to 1300": [1.8, 0.205, 0.1, 0.09, 2.7]}}, "dielectric_response": {"method": "Perturbation theory in r²SCAN+rVV10 by our DFT code, on a shifted 2×2×2 mesh, with the ions' part from the harmonic modes at Γ. One soft mode can dominate that part in a cell, so these are medians over every cell.", "known_error": "These weren't themselves checked against measurements. In 356 oxide cells both constants were a median 2% above those of a method in VASP, whose static constant erred by about 25% against measured oxides. That one was 1.6 to 1.8 times too high for five of nine films with much La or Zr, and only 0.4 to 0.6 of the four highest measured constants, those of Nb₂O₅, SrTa₂O₆, LaLuO₃ and a bismuth borate.", "electronic_dielectric_constant": 2.42, "static_dielectric_constant": 5.84, "mean_born_charges_e": {"O": -1.71, "Si": 3.27, "Y": 3.46}}, "run_times": ["r²SCAN+rVV10 relaxation, perturbation theory with a field and Allen–Feldman sums in our DFT code, 6 runs (97 to 102 atoms): 383 to 514 s each on 16 vCPUs (AMD EPYC)."]}